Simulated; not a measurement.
{"formula": "AgCrF6", "space_group": "P-1", "property": "magnetic ground state among collinear orders", "method": {"name": "r²SCAN+U (U = 1 eV on Cr)", "program": "dft", "known_error": "On oxides and halides with a U in our tests, it told rightly whether a magnet has a net moment or is an antiferromagnet in 158 of 184, missed measured ordered moments by 0.3 μB on average, and gave an order to 10 of 11 that really have none. Its competing phases and elements may have used any of our builds. Put on one zero, their energies agreed within 0.13 meV per atom in nine of ten, but about one magnetic run in fifty ended in another state."}, "notes": ["The moments are spins alone, and a site's is that within a sphere whose radius is about 0.4 of its atom's shortest bond.", "A label such as F3 counts that element's sites, in the structure's order.", "With a U, an order of the d orbitals can distort a crystal far more than it really does."], "caution": "Some of these results are doubtful; see the notes after them.", "structure": {"cell": {"a": 4.902, "b": 5.03, "c": 5.399, "alpha": 113.91, "beta": 91.47, "gamma": 118.26}, "sites": [["Ag", "1a", 0, 0, 0], ["Cr", "1f", 0.5, 0, 0.5], ["F", "2i", 0.1423, 0.5944, 0.287], ["F", "2i", 0.2708, 0.1432, 0.7192], ["F", "2i", 0.4288, 0.1643, 0.2654]], "relaxed_in": "r²SCAN+U (U = 1 eV on Cr)", "starting_structure": "a guess, made by putting other elements into a structure that a learned potential had relaxed, and scaling its cell"}, "values": {"magnetic_order": "ferrimagnetic", "kind_of_order_is_decided_in_this_method": true, "net_moment_μB_per_formula_unit": 1.0, "magnetisation_T": 0.11, "site_moments_μB": {"Ag": -0.57, "Cr": 1.57, "F3": -0.07, "F2": -0.07}, "list_of_orders": [{"order": "the ground state's order (spins opposed in all of the Ag–Cr pairs at 3.69 Å, none of the Ag–Ag pairs at 4.97 Å and none of the Cr–Cr pairs at 4.97 Å)", "energy_meV_per_magnetic_atom": 0}, {"order": "spins opposed in 2/3 of the Ag–Cr pairs at 3.69 Å, 2/3 of the Ag–Ag pairs at 4.97 Å and 2/3 of the Cr–Cr pairs at 4.97 Å", "energy_meV_per_magnetic_atom": 74}, {"order": "spins opposed in half of the Ag–Cr pairs at 3.69 Å, none of the Ag–Ag pairs at 4.97 Å and none of the Cr–Cr pairs at 4.97 Å", "energy_meV_per_magnetic_atom": 89}]}, "ground_state": {"method": "r²SCAN+U", "program": "dft", "energy_above_hull_meV_per_atom": 0}, "notes_on_the_results": {"notes": ["By their coarse meshes of k-points, the list's energies can be several meV off.", "The crystal's relaxation began in space group R-3 with 8 atoms in the primitive cell, and didn't keep that symmetry.", "Spins are opposed in all of the Ag–Cr pairs at 3.60 Å and in all at 3.69 Å.", "This is the lowest state found from 14 collinear starts. The list's distances and energies, per Ag or Cr atom, are from rougher runs with fewer k-points, on the structure to which parallel spins first relaxed. Some spins of a parallel start turned over by themselves, so there is no relaxed parallel state to compare with. The list leaves out further states, from +93 up. In the list, the states at 0 and +74 are metals.", "The state that parallel spins led to gains 77 meV per Ag or Cr atom by a distortion that changes the crystal's symmetry, to which an opposed order led.", "The electrons with a U may settle in several states, and this is the lowest that a search found in this cell. The orbitals with a U have less symmetry than the starting structure, and the atoms were free to follow.", "The crystal has moments on Ag, which has no U, and in our tests on such compounds the gap in r²SCAN+U was typically a third of HSE06's."]}}